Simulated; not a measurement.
{"material": "R-3c LaCuO₃(11-20) on P6₄22 TaSi₂(10-10)", "family": "joints between two conductors", "design": {"substrate": "TaSi2", "film": "LaCuO3", "fit": 1}, "method": "One abrupt interface between two stoichiometric slabs in vacuum, at 0 K, with the film strained to the substrate. Indices are on the axes of each space group's standard setting. Each crystal was relaxed beforehand in r²SCAN+rVV10 in VASP. The learned potential PET-MAD ranked its faces and endings, and with D3 chose the arrangement, and but for magnetic metals and some other magnets set the film's thinning and inner displacements and each slab's far face, which DFT holds as they are. r²SCAN+rVV10 in our DFT code (PAW, 480 eV, dipole correction) relaxed up to 6 Å on each side of the interface, and the same atoms of each slab alone, for up to three pairs of endings. The values are those of the pair with the highest work of separation less the cost of its two cuts, which is the potential's less what the bare slabs gain in DFT.", "check_against_measurements": {"summary": "The works were compared with published values for 30 pairs. The 6 pairs of solid elements, whose values rest on estimated surface energies, were 0.27 J/m² off (root mean square), but the 24 of a metal on a carbide, nitride or boride, mostly measured as liquid drops and then raised by 28% (the median by which the solid metals' calculated surface energies exceed their liquids' measured surface tensions), were 1.3 J/m² too high on average, and their differences hardly beat predicting none (1.15 against 1.26 J/m²). The work functions of 41 faces, nearly all of elements, were 0.31 eV off, and 0.11 eV too low on average. Works between other compounds, and the distance, are unchecked. About a fifth of the library was added after this comparison: most of its magnets, ordered alloys and semimetals, every crystal of over 24 atoms, and those with Pr, Nd or a noble gas.", "properties": {"work of separation": {"bar": "missed, with an error in a change of 1.18 J/m², against a bar of 0.45 and 1.44 for predicting no change", "least_change_taken_as_resolved": "1.45 J/m²"}, "contact potential": {"bar": "missed, with an error in a change of 0.41 eV, against a bar of 0.30 and 0.82 for predicting no change", "least_change_taken_as_resolved": "0.45 eV"}}}, "warnings": ["Nothing tests how far the two crystals would react in time, or whether this interface could be grown. Other faces, endings or oxygen contents can give very different values."], "caution": "Some of these results are doubtful; see the notes after them.", "substrate": {"formula": "TaSi2", "space_group": "P6_422", "lattice_lengths_A": [4.767, 4.767, 6.553], "face": "(10-10)", "cells_in_the_ending": 1, "outer_planes_before_relaxing": "Ta, Si₂ at 0.7 Å, Si at 1.3 Å, Ta₂ at 2.1 Å", "on_the_relaxed_bare_face": "each element's outermost atom lies at a depth of 0.0 Å for Ta and 0.3 Å for Si", "bare_work_function_eV": 3.84}, "film": {"formula": "LaCuO3", "space_group": "R-3c", "lattice_lengths_A": [5.47, 5.47, 13.144], "face": "(11-20)", "cells_in_the_ending": 1, "outer_planes_before_relaxing": "O₂, La₂Cu₂O at 1.4 Å, O at 1.8 Å, O₄ at 2.9 Å (the cut goes through a plane of O₄, and leaves it partly filled, with O₂)", "on_the_relaxed_bare_face": "each element's outermost atom lies at a depth of 0.0 Å for O, 1.0 Å for Cu and 1.0 Å for La", "note": "The lattice lengths are the unstrained crystal's, and the bare levels the strained film's.", "bare_work_function_eV": 5.96}, "fit": "3 cells of LaCuO₃(11-20) on 4 of TaSi₂(10-10), with [1-100] along [1-210], in 124.9 Å² and 258 atoms; the film is strained by +0.6% and −0.3% in the plane and +0.0% along its normal", "values": {"work_of_separation_J_per_m2": 4.26, "shortest_distance_across_A": 1.64, "contact_potential_eV": 2.12}, "standard_errors": {}, "definitions": {"work_of_separation_J_per_m2": "The energy to part the interface into two relaxed slabs, with the film still strained.", "shortest_distance_across_A": "The shortest distance between an atom of the substrate and one of the film.", "contact_potential_eV": "The film's work function less the substrate's, on the bare faces that join."}, "search": ["the learned potential PET-MAD, with D3's dispersion, relaxed 64 placings of 4 pairs of endings, and has a work of separation of 4.44 J/m² for this one", "TaSi₂ ends, before relaxing and in one cell of its face, in Ta, Si₂ at 0.7 Å, Si at 1.3 Å, Ta₂ at 2.1 Å", "LaCuO₃ ends, before relaxing and in one cell of its face, in O₂, La₂Cu₂O at 1.4 Å, O at 1.8 Å, O₄ at 2.9 Å (the cut goes through a plane of O₄, and leaves it partly filled, with O₂)"], "other_endings": ["in the same DFT with LaCuO₃ ending in O₂, La₂Cu₂O at 1.2 Å, O at 1.5 Å, O₄ at 2.6 Å (the cut goes through a plane of O₄, and leaves it partly filled, with O₂), which ranks 0.23 J/m² behind: contact potential +2.15 eV and work of separation 3.90 J/m², with a bare work function of 5.99 eV for LaCuO₃ and O–Si nearest across (its joined cell's furthest atom, of O, moved 2.35 Å; less sure, for a rearranged joined cell and the start of a reaction or of mixing)", "in the same DFT with TaSi₂ ending in Si₂, Si at 0.7 Å, Ta₂ at 1.4 Å, Si at 2.2 Å, which ranks 1.00 J/m² behind: contact potential +1.48 eV and work of separation 3.25 J/m², with a bare work function of 4.48 eV for TaSi₂ and O–Si nearest across (its joined cell's furthest atom, of O, moved 2.55 Å; less sure, for a rearranged joined cell and the start of a reaction or of mixing)"], "bonding": "shortest distance across 1.64 Å (O–Si, the film's atom first); contacts within 1.17 times their covalent radii and 0.7 Å of both atoms' shortest: O–Si 4.0 per nm² at 1.64–1.70 Å, O–Ta 6.4 per nm² at 1.88–2.38 Å, Cu–Si 2.4 per nm² at 2.52–2.82 Å", "structure": {"cell_A": [[9.534, 0.0, 0.0], [0.0, 13.105, 0.0], [0.0, 0.0, 40.32]], "symbols": "Si Si Si Ta Ta Si Si Si Ta Si Si Si Ta Ta Si Si Si Ta Si Si Si Ta Ta Si Si Si Ta Si Si Si Ta Ta Si Si Si Ta Si Si Si Ta Ta Si Si Si Ta Si Si Si Ta Ta Si Si Si Ta Si Si Si Ta Ta Si Si Si Ta Si Si Si Ta Ta Si Si Si Ta Si Si Si Ta Ta Si Si Si Ta Si Si Si Ta Ta Si Si Si Ta Si Si Si Ta Ta Si Si Si Ta Si Si Si Ta Ta Si Si Si Ta O O O La La Cu Cu O O O O O O La La Cu Cu O O O O O O La La Cu Cu O O O O O O La La Cu Cu O O O O O O La La Cu Cu O O O O O O La La Cu Cu O O O O O O La La Cu Cu O O O O O O La La Cu Cu O O O O O O La La Cu Cu O O O O O O La La Cu Cu O O O O O O La La Cu Cu O O O O O O La La Cu Cu O O O O O O La La Cu Cu O O O O O O La La Cu Cu O O O O O O La La Cu Cu O O O", "substrate_atoms": 108, "positions_from_the_learned_potential_A": [[3.4, 12.9, 7.27], [1.37, 2.4, 7.26], [4.77, 4.37, 7.69], [1.13, 0.01, 8.42], [3.64, 2.18, 8.42], [2.38, 4.37, 9.04], [1.27, 2.17, 9.85], [3.5, 0.02, 9.85], [9.53, 4.37, 10.46], [1.24, 13.09, 11.12], [3.53, 2.2, 11.12], [2.38, 4.37, 11.73], [3.58, 0.0, 12.5], [1.19, 2.18, 12.5], [9.53, 4.37, 13.24], [3.64, 2.18, 13.9], [1.13, 13.1, 13.89], [2.39, 4.37, 14.52], [3.63, 0.01, 15.22], [1.16, 2.2, 15.2], [4.77, 4.38, 15.78], [1.19, 13.1, 16.54], [3.59, 2.2, 16.59], [2.47, 4.43, 17.3], [1.19, 2.06, 18.05], [3.49, 0.06, 18.02], [0.02, 4.28, 18.61], [3.4, 6.34, 7.27], [1.37, 8.96, 7.26], [4.77, 10.92, 7.69], [1.13, 6.56, 8.42], [3.64, 8.73, 8.42], [2.38, 10.92, 9.04], [1.27, 8.72, 9.85], [3.5, 6.57, 9.85], [9.53, 10.92, 10.46], [1.24, 6.53, 11.12], [3.53, 8.76, 11.12], [2.38, 10.92, 11.73], [3.58, 6.55, 12.5], [1.19, 8.74, 12.5], [9.53, 10.92, 13.24], [3.64, 8.74, 13.89], [1.13, 6.55, 13.89], [2.39, 10.93, 14.5], [3.61, 6.56, 15.22], [1.15, 8.76, 15.2], [4.78, 10.94, 15.78], [1.17, 6.55, 16.56], [3.6, 8.77, 16.57], [2.47, 10.97, 17.26], [1.16, 8.65, 17.93], [3.53, 6.7, 17.99], [0.07, 10.77, 18.65], [8.17, 12.9, 7.27], [6.14, 2.4, 7.26], [9.53, 4.37, 7.69], [5.9, 0.01, 8.42], [8.4, 2.18, 8.42], [7.15, 4.37, 9.04], [6.04, 2.17, 9.85], [8.26, 0.02, 9.85], [4.76, 4.37, 10.46], [6.01, 13.09, 11.12], [8.3, 2.2, 11.12], [7.15, 4.37, 11.73], [8.34, 0.0, 12.5], [5.96, 2.18, 12.5], [4.77, 4.37, 13.23], [8.4, 2.18, 13.9], [5.9, 13.1, 13.91], [7.15, 4.37, 14.53], [8.39, 13.09, 15.23], [5.92, 2.17, 15.18], [0.01, 4.36, 15.82], [5.95, 0.0, 16.65], [8.35, 2.17, 16.58], [7.16, 4.39, 17.28], [5.95, 2.28, 17.92], [8.41, 0.03, 18.15], [4.82, 4.54, 18.55], [8.17, 6.34, 7.27], [6.14, 8.96, 7.26], [9.53, 10.92, 7.69], [5.9, 6.56, 8.42], [8.4, 8.73, 8.42], [7.15, 10.92, 9.04], [6.04, 8.72, 9.85], [8.26, 6.57, 9.85], [4.76, 10.92, 10.46], [6.01, 6.53, 11.12], [8.3, 8.76, 11.12], [7.15, 10.92, 11.73], [8.34, 6.55, 12.5], [5.96, 8.74, 12.5], [4.78, 10.92, 13.23], [8.4, 8.74, 13.89], [5.89, 6.55, 13.9], [7.16, 10.93, 14.55], [8.39, 6.54, 15.21], [5.92, 8.73, 15.18], [0.02, 10.91, 15.84], [5.94, 6.55, 16.61], [8.33, 8.72, 16.54], [7.18, 10.92, 17.35], [5.92, 8.77, 17.95], [8.36, 6.61, 18.12], [4.85, 11.06, 18.57], [2.05, 4.95, 33.06], [5.19, 2.8, 33.0], [7.87, 3.18, 32.15], [6.29, 0.97, 32.0], [3.1, 3.13, 32.01], [9.31, 1.9, 32.07], [6.17, 4.09, 32.06], [4.65, 5.31, 31.88], [3.96, 0.9, 30.93], [8.43, 0.98, 30.51], [6.89, 11.83, 30.79], [5.59, 3.07, 30.39], [3.03, 3.09, 29.53], [4.6, 5.27, 29.34], [7.82, 3.11, 29.35], [4.59, 1.96, 29.29], [7.79, 12.89, 29.27], [6.15, 0.81, 29.08], [2.46, 5.24, 27.99], [3.55, 0.88, 28.12], [5.17, 3.05, 27.81], [0.89, 3.07, 27.81], [7.8, 3.07, 26.84], [6.21, 0.88, 26.58], [3.03, 3.06, 26.59], [9.39, 1.97, 26.58], [6.21, 4.15, 26.58], [4.62, 5.25, 26.32], [3.95, 0.85, 25.17], [8.32, 0.97, 25.27], [6.81, 11.79, 25.11], [5.66, 3.07, 25.11], [3.07, 2.96, 23.83], [4.56, 5.21, 23.94], [7.82, 3.11, 23.98], [4.65, 1.94, 23.76], [7.7, 12.93, 23.84], [5.97, 0.66, 23.5], [2.41, 5.3, 22.51], [3.74, 0.99, 21.24], [5.37, 3.02, 22.29], [0.75, 3.06, 22.27], [8.35, 3.89, 20.0], [6.05, 0.69, 21.16], [2.98, 3.16, 21.25], [2.98, 6.36, 20.76], [6.63, 3.79, 21.03], [1.3, 1.97, 19.68], [8.25, 0.34, 19.77], [5.71, 2.71, 19.54], [8.41, 0.58, 33.06], [2.01, 11.54, 33.0], [4.69, 11.91, 32.15], [3.11, 9.7, 32.0], [9.45, 11.87, 32.01], [6.13, 10.64, 32.07], [2.99, 12.83, 32.06], [1.47, 0.94, 31.88], [0.78, 9.63, 30.93], [5.25, 9.72, 30.51], [3.71, 7.46, 30.79], [2.41, 11.81, 30.39], [9.39, 11.83, 29.53], [1.42, 0.9, 29.34], [4.64, 11.84, 29.35], [1.41, 10.7, 29.29], [4.61, 8.52, 29.27], [2.97, 9.54, 29.08], [8.81, 0.87, 27.99], [0.37, 9.62, 28.12], [2.0, 11.79, 27.81], [7.25, 11.81, 27.81], [4.62, 11.8, 26.84], [3.03, 9.61, 26.58], [9.39, 11.8, 26.59], [6.21, 10.71, 26.58], [3.03, 12.89, 26.58], [1.44, 0.88, 26.32], [0.84, 9.6, 25.27], [5.25, 9.6, 25.27], [3.59, 7.42, 25.01], [2.47, 11.75, 25.13], [9.42, 11.95, 24.05], [1.47, 0.95, 24.01], [4.63, 11.7, 24.0], [1.5, 10.79, 23.83], [4.63, 8.48, 23.76], [3.07, 9.63, 23.57], [8.5, 1.13, 22.47], [0.61, 9.8, 22.41], [2.26, 12.09, 22.37], [7.17, 11.7, 22.29], [4.94, 11.55, 20.36], [2.87, 9.54, 21.3], [9.43, 12.03, 21.63], [9.4, 1.89, 21.0], [2.73, 12.78, 20.45], [8.44, 10.24, 20.09], [5.71, 9.07, 19.58], [1.46, 11.44, 19.81], [5.23, 9.31, 33.06], [8.37, 7.17, 33.0], [1.51, 7.55, 32.15], [9.46, 5.33, 32.0], [6.28, 7.5, 32.01], [2.95, 6.27, 32.07], [9.35, 8.46, 32.06], [7.83, 9.68, 31.88], [7.13, 5.26, 30.93], [2.07, 5.35, 30.51], [0.53, 3.09, 30.79], [8.77, 7.44, 30.39], [6.21, 7.46, 29.53], [7.78, 9.64, 29.34], [1.46, 7.47, 29.35], [7.76, 6.33, 29.29], [1.44, 4.16, 29.27], [9.33, 5.18, 29.08], [5.63, 9.61, 27.99], [6.73, 5.25, 28.12], [8.35, 7.42, 27.81], [4.07, 7.44, 27.81], [1.45, 7.44, 26.84], [9.39, 5.25, 26.58], [6.21, 7.43, 26.59], [3.03, 6.34, 26.58], [9.39, 8.52, 26.58], [7.8, 9.62, 26.32], [7.21, 5.24, 25.32], [2.14, 5.2, 25.29], [0.5, 3.04, 25.06], [8.76, 7.49, 25.12], [6.11, 7.27, 23.96], [7.8, 9.6, 23.93], [1.45, 7.48, 23.98], [7.79, 6.36, 23.87], [1.46, 4.15, 23.81], [9.42, 5.34, 23.84], [5.69, 9.55, 22.47], [7.07, 5.12, 22.34], [8.36, 7.67, 22.38], [4.0, 7.48, 22.05], [1.47, 7.56, 21.15], [9.48, 5.57, 21.53], [6.22, 7.28, 21.33], [6.65, 10.36, 21.0], [9.44, 8.65, 20.84], [4.54, 5.12, 20.35], [1.43, 4.82, 19.75], [8.15, 6.9, 19.72]], "relaxed_positions_A": [[3.4, 12.9, 7.27], [1.37, 2.4, 7.26], [4.77, 4.37, 7.69], [1.13, 0.01, 8.42], [3.64, 2.18, 8.42], [2.38, 4.37, 9.04], [1.27, 2.17, 9.85], [3.5, 0.02, 9.85], [9.53, 4.37, 10.46], [1.24, 13.09, 11.12], [3.53, 2.2, 11.12], [2.38, 4.37, 11.73], [3.58, 0.0, 12.5], [1.19, 2.18, 12.5], [9.54, 4.37, 13.25], [3.64, 2.17, 13.94], [1.13, 13.11, 13.93], [2.39, 4.37, 14.53], [3.61, 0.0, 15.27], [1.15, 2.19, 15.24], [4.77, 4.4, 15.8], [1.15, 13.06, 16.59], [3.61, 2.22, 16.64], [2.52, 4.45, 17.37], [1.19, 2.02, 18.04], [3.52, 0.08, 18.11], [0.05, 4.2, 18.64], [3.4, 6.34, 7.27], [1.37, 8.96, 7.26], [4.77, 10.92, 7.69], [1.13, 6.56, 8.42], [3.64, 8.73, 8.42], [2.38, 10.92, 9.04], [1.27, 8.72, 9.85], [3.5, 6.57, 9.85], [9.53, 10.92, 10.46], [1.24, 6.53, 11.12], [3.53, 8.76, 11.12], [2.38, 10.92, 11.73], [3.58, 6.55, 12.5], [1.19, 8.74, 12.5], [9.53, 10.92, 13.25], [3.63, 8.73, 13.94], [1.13, 6.56, 13.93], [2.39, 10.92, 14.53], [3.61, 6.56, 15.27], [1.13, 8.74, 15.28], [4.78, 10.96, 15.81], [1.14, 6.51, 16.63], [3.59, 8.79, 16.65], [2.52, 11.01, 17.3], [1.03, 8.56, 18.06], [3.59, 6.69, 18.09], [0.1, 10.74, 18.68], [8.17, 12.9, 7.27], [6.14, 2.4, 7.26], [9.53, 4.37, 7.69], [5.9, 0.01, 8.42], [8.4, 2.18, 8.42], [7.15, 4.37, 9.04], [6.04, 2.17, 9.85], [8.26, 0.02, 9.85], [4.76, 4.37, 10.46], [6.01, 13.09, 11.12], [8.3, 2.2, 11.12], [7.15, 4.37, 11.73], [8.34, 0.0, 12.5], [5.96, 2.18, 12.5], [4.77, 4.37, 13.24], [8.41, 2.17, 13.95], [5.9, 13.11, 13.94], [7.15, 4.37, 14.54], [8.39, 13.08, 15.24], [5.9, 2.2, 15.22], [0.01, 4.34, 15.83], [5.96, 0.04, 16.69], [8.37, 2.15, 16.62], [7.16, 4.4, 17.3], [5.95, 2.31, 17.98], [8.43, -0.03, 18.19], [4.85, 4.54, 18.58], [8.17, 6.34, 7.27], [6.14, 8.96, 7.26], [9.53, 10.92, 7.69], [5.9, 6.56, 8.42], [8.4, 8.73, 8.42], [7.15, 10.92, 9.04], [6.04, 8.72, 9.85], [8.26, 6.57, 9.85], [4.76, 10.92, 10.46], [6.01, 6.53, 11.12], [8.3, 8.76, 11.12], [7.15, 10.92, 11.73], [8.34, 6.55, 12.5], [5.96, 8.74, 12.5], [4.77, 10.92, 13.25], [8.4, 8.72, 13.93], [5.89, 6.56, 13.93], [7.15, 10.92, 14.56], [8.4, 6.52, 15.23], [5.88, 8.76, 15.21], [-0.0, 10.89, 15.83], [5.97, 6.58, 16.64], [8.3, 8.72, 16.58], [7.17, 10.94, 17.37], [5.9, 8.79, 18.02], [8.38, 6.53, 18.15], [4.85, 11.05, 18.62], [2.11, 4.94, 33.12], [5.24, 2.8, 33.06], [7.92, 3.17, 32.22], [6.34, 0.96, 32.07], [3.15, 3.13, 32.07], [9.36, 1.9, 32.13], [6.22, 4.09, 32.13], [4.71, 5.31, 31.95], [4.01, 0.89, 31.0], [8.48, 0.98, 30.58], [6.94, 11.82, 30.85], [5.64, 3.07, 30.45], [3.09, 3.09, 29.59], [4.65, 5.26, 29.41], [7.87, 3.1, 29.41], [4.64, 1.96, 29.35], [7.85, 12.89, 29.33], [6.2, 0.8, 29.14], [2.51, 5.24, 28.06], [3.61, 0.88, 28.18], [5.23, 3.05, 27.87], [0.95, 3.07, 27.87], [7.86, 3.06, 26.9], [6.27, 0.87, 26.64], [3.09, 3.06, 26.65], [9.44, 1.97, 26.65], [6.26, 4.15, 26.64], [4.68, 5.24, 26.38], [3.99, 0.85, 25.23], [8.39, 0.96, 25.33], [6.84, 11.79, 25.17], [5.71, 3.07, 25.19], [3.11, 2.95, 23.86], [4.59, 5.2, 23.99], [7.86, 3.1, 24.01], [4.68, 1.92, 23.8], [7.74, 12.93, 23.88], [6.02, 0.66, 23.54], [2.42, 5.29, 22.55], [3.76, 0.98, 21.22], [5.4, 3.0, 22.36], [0.77, 3.05, 22.32], [8.37, 3.87, 20.03], [6.09, 0.67, 21.2], [3.01, 3.16, 21.27], [3.06, 6.36, 20.68], [6.61, 3.81, 21.05], [1.24, 2.13, 19.68], [8.27, 0.29, 19.8], [5.71, 2.72, 19.62], [8.46, 0.57, 33.12], [2.07, 11.53, 33.06], [4.74, 11.91, 32.22], [3.16, 9.7, 32.07], [9.51, 11.87, 32.07], [6.18, 10.64, 32.13], [3.05, 12.83, 32.13], [1.53, 0.94, 31.95], [0.83, 9.63, 31.0], [5.3, 9.71, 30.58], [3.76, 7.46, 30.85], [2.46, 11.8, 30.45], [9.44, 11.83, 29.59], [1.48, 0.89, 29.41], [4.69, 11.84, 29.41], [1.46, 10.69, 29.35], [4.67, 8.52, 29.33], [3.02, 9.54, 29.14], [8.86, 0.87, 28.06], [0.43, 9.62, 28.18], [2.05, 11.78, 27.87], [7.3, 11.81, 27.87], [4.68, 11.8, 26.9], [3.09, 9.61, 26.64], [9.44, 11.79, 26.65], [6.26, 10.7, 26.65], [3.08, 12.89, 26.64], [1.5, 0.88, 26.38], [0.9, 9.6, 25.31], [5.31, 9.59, 25.34], [3.63, 7.43, 25.09], [2.5, 11.75, 25.2], [9.44, 11.94, 24.09], [1.52, 0.94, 24.07], [4.69, 11.68, 24.06], [1.56, 10.78, 23.87], [4.69, 8.46, 23.82], [3.16, 9.63, 23.62], [8.52, 1.1, 22.49], [0.66, 9.76, 22.44], [2.3, 12.1, 22.45], [7.19, 11.68, 22.32], [4.88, 11.5, 20.46], [2.97, 9.51, 21.34], [9.46, 11.99, 21.67], [9.4, 1.9, 21.03], [2.78, 12.73, 20.48], [8.48, 10.22, 20.11], [5.67, 9.07, 19.66], [1.52, 11.4, 19.84], [5.28, 9.31, 33.12], [8.42, 7.17, 33.06], [1.56, 7.54, 32.22], [9.52, 5.33, 32.07], [6.33, 7.5, 32.07], [3.0, 6.27, 32.13], [9.4, 8.46, 32.13], [7.88, 9.68, 31.95], [7.19, 5.26, 31.0], [2.12, 5.34, 30.58], [0.58, 3.09, 30.85], [8.82, 7.44, 30.45], [6.26, 7.46, 29.59], [7.83, 9.63, 29.41], [1.51, 7.47, 29.41], [7.82, 6.32, 29.35], [1.49, 4.15, 29.33], [9.38, 5.17, 29.14], [5.69, 9.6, 28.06], [6.78, 5.25, 28.18], [8.41, 7.41, 27.87], [4.12, 7.44, 27.87], [1.5, 7.43, 26.9], [9.44, 5.24, 26.64], [6.27, 7.42, 26.65], [3.09, 6.33, 26.65], [9.44, 8.52, 26.64], [7.85, 9.61, 26.38], [7.28, 5.23, 25.38], [2.21, 5.19, 25.34], [0.53, 3.05, 25.12], [8.82, 7.49, 25.18], [6.15, 7.23, 24.01], [7.89, 9.59, 23.97], [1.5, 7.49, 24.02], [7.85, 6.35, 23.92], [1.5, 4.15, 23.85], [9.48, 5.35, 23.88], [5.75, 9.51, 22.55], [7.11, 5.09, 22.37], [8.43, 7.63, 22.43], [4.04, 7.45, 22.14], [1.55, 7.55, 21.07], [9.55, 5.57, 21.54], [6.27, 7.26, 21.39], [6.63, 10.36, 21.03], [9.56, 8.67, 20.69], [4.59, 5.1, 20.43], [1.48, 4.84, 19.71], [8.18, 6.85, 19.75]], "largest_force_eV_per_A": 0.052}, "notes_on_the_results": {"warnings": ["The joined cell has rearranged, moving an atom of O in LaCuO₃ by 1.8 Å, and another search could end elsewhere.", "The crystals have begun to react or mix, and the values include that. These atoms have lost at least half of their shortest bonds to their own crystal, and are bonded to the other: 1 O of LaCuO₃ (from Cu to Si)."]}, "run_times": ["structure search with the learned potential PET-MAD and D3 (258 atoms): 1,045 s on 16 vCPUs (AMD EPYC).", "r²SCAN+rVV10 relaxation of a slab in our DFT code, 7 runs (108 to 258 atoms): 190 to 3,570 s each on 16 vCPUs (Intel Xeon).", "r²SCAN+rVV10 single point of a slab in our DFT code, 3 runs (258 atoms): 402 to 674 s each on 60 vCPUs (AMD EPYC).", "r²SCAN+rVV10 single point of a slab in our DFT code, 4 runs (108 to 150 atoms): 199 to 519 s each on 16 vCPUs (Intel Xeon)."]}